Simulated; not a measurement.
{"formula": "LiAc6Si2S14", "space_group": "P3", "property": "band gap", "method": {"name": "HSE06, without phonons or spin–orbit coupling", "program": "dft", "known_error": "In our tests HSE06 left no gap in two magnets that are measured to have one of about 1 eV or more."}, "notes": ["The calculation keeps the crystal's symmetry, so it could miss a gap that needs orbitals or charges to order, or atoms to pair."], "caution": "The crystal's structure or ground state is in some doubt; see the notes after the results.", "values": {"band_gap_eV": 0.0, "sizes_of_the_largest_moments_within_atomic_spheres_μB": {"S": 0.14}}, "structure": {"cell": {"a": 10.659, "c": 5.846}, "sites": [["Li", "1a", 0, 0, -0.0059], ["Ac", "3d", 0.12, 0.3563, 0.2533], ["Ac", "3d", 0.3562, 0.2359, 0.7462], ["Si", "1b", "1/3", "2/3", 0.6724], ["Si", "1c", "2/3", "1/3", 0.1666], ["S", "1b", "1/3", "2/3", 0.0315], ["S", "1c", "2/3", "1/3", 0.5263], ["S", "3d", 0.082, 0.2462, 0.7641], ["S", "3d", 0.1215, 0.5939, 0.5367], ["S", "3d", 0.2473, 0.166, 0.2494], ["S", "3d", 0.5276, 0.1213, 0.0326]], "relaxed_in": "r²SCAN+rVV10", "starting_structure": "a guess, made by putting other elements into another crystal's structure, and relaxing or resizing it with learned potentials"}, "ground_state": {"method": "r²SCAN+rVV10", "program": "dft", "energy_above_hull_meV_per_atom": 50, "band_gap_eV": 0.0, "band_gap_with_spin_orbit_eV": 0.0, "magnetic_order": "ferromagnetic", "kind_of_order_is_decided_in_this_method": false}, "notes_on_the_results": {"notes": ["It isn't counted as a half-metal in HSE06: the majority spin has a gap of 3.18 eV, but the Fermi level lies at or beyond its lower edge.", "The remaining notes are on the crystal's structure and ground state.", "The magnetic order is undecided, since no order with opposed spins was tried. DFT often gives a metal weak moments that the real one lacks, so this one's may not be real.", "The ground state's Fermi level lies about 0.2 eV below a gap of about 2.5 eV, with 1 hole between them for every 23 atoms. A functional without exact exchange, or a high symmetry, can spread out a carrier that the real crystal traps.", "The moments vanish in a run with spin–orbit coupling, so the magnetic order that is given may exist only without it."]}, "run_times": {"this_property": ["HSE06 single point with band energies (23 atoms, 9 k-points, bands at 4 k-points, spin-polarised): 2.0 min on 32 vCPUs (Intel Xeon)."]}}